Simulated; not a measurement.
{"formula": "LiCr(PO4)F", "space_group": "P-1", "property": "magnetic ground state among collinear orders", "method": {"name": "r²SCAN+U (U = 1 eV on Cr)", "program": "dft", "known_error": "On oxides and halides with a U in our tests, it told rightly whether a magnet has a net moment or is an antiferromagnet in 158 of 184, missed measured ordered moments by 0.3 μB on average, and gave an order to 10 of 11 that really have none. Its competing phases and elements may have used any of our builds. Put on one zero, their energies agreed within 0.13 meV per atom in nine of ten, but about one magnetic run in fifty ended in another state."}, "notes": ["The moments are spins alone, and a site's is that within a sphere whose radius is about 0.4 of its atom's shortest bond.", "A label such as Cr1 counts that element's sites, in the structure's order.", "In our tests on oxides, the gap in r²SCAN with a U missed measured ones by 0.5 eV on average, and was about as often too wide as too narrow."], "caution": "Some of these results are doubtful; see the notes after them.", "values": {"magnetic_order": "ferromagnetic", "kind_of_order_is_decided_in_this_method": false, "net_moment_μB_per_formula_unit": 3.0, "magnetisation_T": 0.41, "site_moments_μB": {"Cr1": 2.42, "Cr2": 2.43}, "list_of_orders": [{"order": "parallel spins", "energy_meV_per_magnetic_atom": 0}, {"order": "spins opposed in none of the Cr1–Cr2 pairs at 3.56 Å, all of the Cr1–Cr1 pairs at 5.12 Å and all at 5.27 Å", "energy_meV_per_magnetic_atom": 0.0}, {"order": "spins opposed in none of the Cr1–Cr2 pairs at 3.56 Å, all of the Cr1–Cr1 pairs at 5.12 Å and none at 5.27 Å", "energy_meV_per_magnetic_atom": 0.9}, {"order": "spins opposed in all of the Cr1–Cr2 pairs at 3.56 Å, none of the Cr1–Cr1 pairs at 5.12 Å and all at 5.27 Å", "energy_meV_per_magnetic_atom": 1.4}]}, "structure": {"cell": {"a": 5.122, "b": 5.272, "c": 7.129, "alpha": 106.96, "beta": 108.29, "gamma": 98.35}, "sites": [["Li", "2i", 0.2708, 0.6165, 0.195], ["Cr", "1a", 0, 0, 0], ["Cr", "1b", 0, 0, 0.5], ["P", "2i", 0.3215, 0.6422, 0.7612], ["O", "2i", 0.1151, 0.6628, 0.8827], ["O", "2i", 0.2541, 0.7859, 0.6022], ["O", "2i", 0.3098, 0.3385, 0.6563], ["O", "2i", 0.3702, 0.2399, 0.0767], ["F", "2i", 0.1272, 0.9349, 0.2639]], "relaxed_in": "r²SCAN+U (U = 1 eV on Cr)", "starting_structure": "a calculated one from the Materials Project"}, "ground_state": {"method": "r²SCAN+U", "program": "dft", "energy_above_hull_meV_per_atom": 0}, "notes_on_the_results": {"notes": ["By their coarse meshes of k-points, the list's energies can be several meV off.", "The magnetic order is undecided, since the lowest states are too close to rank with confidence. One of them has opposed spins and no net moment, and the values are for another.", "This is the lowest state found from 14 collinear starts. The list's distances and energies, per Cr, are from rougher runs with fewer k-points, on the structure relaxed from parallel spins. With the full k-points, and relaxed only where that promised a gain, the best other state lies within 0.1 meV per Cr of it. The gap depends on the order: in r²SCAN+U and on the same k-points, another state, with opposed spins and no net moment, has a gap that is 0.26 eV wider. In the rougher runs, an opposed order at +2.4 meV per Cr has a gap in r²SCAN+U that is 0.51 eV wider than parallel spins'. The list leaves out further states, from +1.3 up."]}}